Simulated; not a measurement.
{"formula": "SrGa2S4", "space_group": "Fddd", "property": "relaxed structure and ground state", "method": {"name": "vdW-DF2", "program": "VASP 6.6.1", "in_general": "The crystal is relaxed with density functional theory in VASP, a plane-wave PAW code, using vdW-DF2, a nonlocal van der Waals functional, with spin. DFT starts from a learned potential's guess (PET-MAD or PET-OMat) where that lies near the starting structure, and from the starting structure too where the guess goes far. A few collinear magnetic orders are tried wherever a moment survives, and the relaxation keeps the starting symmetry unless such an order lowers it. All this is at 0 K, for perfectly ordered crystals, without zero-point energy, spin–orbit coupling or a Hubbard U. VASP gives the energies, forces and stresses, and our own optimiser moves the atoms and the cell, with the stress corrected for the finite cutoff."}, "structure": {"origin_choice": 2, "cell": {"a": 12.641, "b": 21.178, "c": 21.427}, "sites": [["Sr", "8a", 0.125, 0.125, 0.125], ["Sr", "8b", 0.125, 0.125, 0.625], ["Sr", "16g", 0.125, 0.125, 0.3731], ["Ga", "32h", 0.0875, 0.3035, 0.2499], ["Ga", "32h", 0.1239, 0.2636, 0.7505], ["S", "32h", 0.0009, 0, 0.9175], ["S", "32h", 0.0011, 0.2503, 0.6678], ["S", "32h", 0.0057, 0.3457, 0.4989], ["S", "32h", 0.0161, 0.0774, 0.751]], "relaxed_in": "vdW-DF2", "starting_structure": "a calculated one from the Materials Project", "before_relaxation": {"space_group": "Fddd", "origin_choice": 2, "cell": {"a": 12.242, "b": 20.575, "c": 20.993}, "sites": [["Sr", "8a", 0.125, 0.125, 0.125], ["Sr", "8b", 0.125, 0.125, 0.625], ["Sr", "16g", 0.125, 0.125, 0.3733], ["Ga", "32h", 0.0857, 0.3034, 0.2499], ["Ga", "32h", 0.1235, 0.2628, 0.7504], ["S", "32h", 0.001, 0, 0.9179], ["S", "32h", 0.0011, 0.2503, 0.6683], ["S", "32h", 0.0061, 0.3452, 0.499], ["S", "32h", 0.0149, 0.0772, 0.751]]}}, "values": {"volume_Å3_per_atom": 25.61, "density_g_per_cm3": 3.29, "formation_energy_eV_per_atom": -1.267, "band_gap_eV": 2.43, "least_direct_gap_eV": 2.45, "magnetic_order": "none"}, "notes_on_the_results": {"notes": ["Relaxed SrGa₂S₄: space group Fddd, 56 atoms in the primitive cell, 25.61 Å³ per atom, 3.29 g/cm³", "Neighbours: Sr1, Sr2 and Sr3 have 8 S at 3.19 to 3.23 Å. Ga1 and Ga2 have 4 S at 2.31 to 2.38 Å [GaS₄, with angles of 96 to 124°]. S1 and S2 have 2 Ga at 2.37 to 2.38 Å (84° apart) and 2 Sr at 3.20 to 3.23 Å. S3 and S4 have 2 Ga at 2.31 to 2.38 Å (113° apart) and 2 Sr at 3.19 Å. The shortest Ga–Ga distance is 3.17 Å and Sr–Ga 3.98 Å.", "Formation energy: −1.267 eV per atom, from fcc Sr (space group Fm-3m), α-Ga (space group Cmce) and orthorhombic S₈ (space group Fddd).", "Magnetism: no moments survive from a start with parallel spins.", "Band gap (vdW-DF2): 2.43 eV, indirect, from a point near k = (0, 0.78, 0) to Γ. At their nearest, the two edges' k-points lie 0.23 Å⁻¹ apart. The least direct gap is 2.45 eV, at Γ. Here k is in the reciprocal axes of the conventional cell."]}, "run_times": {"this_calculation": ["The learned potential PET-MAD, first guess at the structure, which DFT may not use (56 atoms): 9 s on 4 vCPUs (AMD EPYC).", "VASP, vdW-DF2 single point, 2 runs (56 atoms): 6.6 min (4 k-points, spin-polarised, light settings) and 10 min (16 k-points) on 32 vCPUs (AMD EPYC).", "The learned potential PET-OMat, finite-difference Hessian to precondition DFT's relaxation (56 atoms): 12 s on 4 vCPUs (AMD EPYC).", "VASP, vdW-DF2 relaxation (56 atoms, 4 k-points, 7 steps): 25 min on 32 vCPUs (AMD EPYC).", "VASP, vdW-DF2 single point with band energies (56 atoms, 2×2×2 k-mesh, bands at 65 k-points): 55 min on 32 vCPUs (AMD EPYC).", "Together these used 52 vCPU-hours."]}}